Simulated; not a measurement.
{"formula": "Mn3VCl8", "space_group": "R-3m", "property": "refractive index and optical absorption", "method": {"name": "r²SCAN+U+rVV10 by independent particles, moved to HSE06's gap, without excitons, local fields, phonons or spin–orbit coupling", "program": "dft", "known_error": "We have no test on magnets, and in our tests on 54 other crystals with direct gaps over 1.2 eV, it missed the refractive index measured below the gap by 3% on average."}, "notes": ["In a magnet one shift for all transitions is crude, and those within an ion's own shell, which colour many such crystals, are missing. Local fields would lower the index and the absorption most for light polarised perpendicular to its layers. In our tests on four layered semiconductors, that index less the one within the layers was 0.2 to 0.6 too high, so a large birefringence may be half the real one, and a small one many times too small or of the wrong sign.", "The onsets share the error of HSE06's gap. In our tests on 44 magnetic insulators of 3d metals, HSE06 missed the measured gap, mostly an edge of absorption, by 0.7 eV on average, and was usually too wide.", "The remaining notes are on the crystal's structure and ground state.", "In our tests on five chlorides and bromides, the gap in r²SCAN with a U was up to 1.5 eV too narrow.", "r²SCAN+U+rVV10 can choose the wrong magnetic order, or give one to a crystal that really has none."], "caution": "The crystal's structure or ground state is in some doubt; see the notes after the results.", "structure": {"cell": {"a": 7.32, "c": 17.476}, "sites": [["Mn", "9d", 0.5, 0, 0.5], ["V", "3b", 0, 0, 0.5], ["Cl", "6c", 0, 0, 0.2465], ["Cl", "18h", 0.1642, 0.8358, 0.5796]], "relaxed_in": "r²SCAN+U+rVV10 (U = 1.7 eV on Mn and 1 eV on V)", "starting_structure": "a calculated one from the Alexandria database"}, "values": {"refractive_index_at_long_wavelengths": 1.83, "electronic_permittivity": 3.36, "refractive_index_at_589_nm": 1.87, "refractive_index_at_589_nm_by_polarisation": {"across c": 1.89, "along c": 1.82}, "birefringence_at_long_wavelengths": 0.057, "birefringence_at_589_nm": 0.065, "abbe_number": 37, "onset_of_direct_absorption_at_1_per_μm_eV": 3.95, "onset_above_band_gap_eV": 0.09, "onset_of_direct_absorption_at_10_per_μm_eV": 6.58, "direct_absorption_at_589_nm_per_μm": 0, "efficiency_of_an_ideal_solar_cell_0.5_μm_thick_by_direct_absorption_percent": 0.0}, "ground_state": {"method": "r²SCAN+U+rVV10", "program": "dft", "energy_above_hull_meV_per_atom": 0, "magnetic_order": "antiferromagnetic", "kind_of_order_is_decided_in_this_method": false}, "notes_on_the_results": {"notes": ["Every transition is moved up by 0.82 eV, which makes the least direct gap 3.92 eV, as in HSE06. The band gap in HSE06 is 3.86 eV, and without phonons nothing is absorbed between the two.", "The transition across r²SCAN+U+rVV10's least direct gap is weak: its Kane energy 2|p|²/m is 0.03 eV, as a mean over polarisations (0.04 across c and 0.01 along c). That is summed over the 2 transitions within about 0.03 eV of the lowest. The first transition at that point whose mean Kane energy is 1 eV or more lies 2.90 eV higher.", "Some polarisation reaches 1 per μm at 3.93 eV, and at 4.95 eV all of them do, a spread of 1.01 eV. By axis, it is first reached at 3.93 eV across c and 4.94 eV along c. In between, the strongest absorption falls back to 0.74 per μm, at 4.90 eV.", "Up to 11 eV, the mean ε₂, smoothed by 0.1 eV, has peaks of 0.37 at 4.4 eV and 4.8 at 8.2 eV.", "The remaining notes are on the crystal's structure and ground state.", "The magnetic order is undecided, since the lowest states are too close to rank with confidence.", "The gap depends on the order: in r²SCAN+U+rVV10 and on the same k-points, another state, with a net moment of 12.0 μB per formula unit, has a gap that is 0.10 eV narrower."]}, "run_times": {"this_property": ["HSE06 single point with band energies (24 atoms, 16 k-points, bands at 2 k-points, spin-polarised): 66 s on 16 vCPUs (AMD EPYC).", "r²SCAN+U+rVV10 single point with independent-particle optics (24 atoms, 98 k-points, 255 bands, k·p interpolation between the k-points, spin-polarised): 3.4 min on 16 vCPUs (Intel Xeon).", "r²SCAN+U+rVV10 single point with independent-particle optics (24 atoms, 98 k-points, 1 k-point for the optics, 86 empty bands, spin-polarised): 55 s on 16 vCPUs (Intel Xeon).", "Together these used 86 vCPU-minutes."]}}